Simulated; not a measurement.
{"formula": "Cs2Mg3GeAs4", "space_group": "C222", "property": "relaxed structure and formation energy", "method": {"name": "r²SCAN+rVV10", "program": "dft"}, "notes": ["A learned potential took the relaxation's first steps, and DFT finished it. No distortion of lower symmetry was looked for, except any that an order of spins or orbitals brings, so the crystal may be unstable against one.", "The hull is built from a list of measured and predicted phases of these elements, in the same method. Most of those were relaxed by a learned potential and then loosely by DFT, which in a few left the potential's cell as it was.", "A label such as Mg1 counts that element's sites, in the structure's order.", "Our list of phases has no other structure of this formula, so none was compared."], "caution": "Some of these results are doubtful; see the notes after them.", "values": {"formation_energy_eV_per_atom": -0.701, "energy_above_hull_meV_per_atom": 0, "cohesive_energy_eV_per_atom": 3.03, "band_gap_eV": 1.03, "gap_is_direct": false, "least_direct_gap_eV": 1.1, "density_g_per_cm3": 4.17, "volume_Å3_per_atom": 28.33, "magnetic_order": "none", "dimensions_of_bonding": 3, "is_polar": false, "nearest_neighbours_Å": {"Ge–As": 2.51, "Mg–As": 2.63, "Cs–As": 3.74}, "neighbours": {"Cs": "8 As at 3.74 to 3.91 Å [CsAs₈ cube]", "Mg1": "4 As at 2.63 Å, 2 Ge at 3.07 Å and 2 Mg at 3.08 Å [MgAs₄ tetrahedron, angles 103 to 114°]", "Mg2": "4 As at 2.75 Å [MgAs₄ tetrahedron, angles 107 to 115°]", "Mg3": "4 As at 2.63 Å, 2 Mg at 3.07 Å and 2 Ge at 3.08 Å [MgAs₄ tetrahedron, angles 103 to 114°]", "Ge": "4 As at 2.51 Å and 4 Mg (2 at 3.07 and 2 at 3.08 Å) [GeAs₄ tetrahedron]", "As": "1 Ge at 2.51 Å, 3 Mg (2 at 2.63 and 1 at 2.75 Å) and 4 Cs at 3.74 to 3.91 Å"}, "lowest_mixture_of_other_formulas": [{"formula": "CsMg4As3", "space_group": "P4/mmm", "share_of_atoms": 0.571, "formation_energy_eV_per_atom": -0.825, "structure_is_by_analogy": true}, {"formula": "Cs2Ge3As3", "space_group": "Pnnm", "share_of_atoms": 0.267, "formation_energy_eV_per_atom": -0.412, "structure_is_by_analogy": true}, {"formula": "Cs2As3", "space_group": "Fmmm", "share_of_atoms": 0.119, "formation_energy_eV_per_atom": -0.591, "structure_is_from": "the Materials Project"}, {"formula": "CsMgAs", "space_group": "P4/nmm", "share_of_atoms": 0.043, "formation_energy_eV_per_atom": -0.858, "structure_is_by_analogy": true}], "energy_above_that_mixture_meV_per_atom": -13}, "structure": {"cell": {"a": 6.153, "b": 14.983, "c": 6.146}, "sites": [["Cs", "4k", 0.25, 0.25, 0.2483], ["Mg", "2a", 0, 0, 0], ["Mg", "2b", 0, 0.5, 0], ["Mg", "2c", 0.5, 0, 0.5], ["Ge", "2d", 0, 0, 0.5], ["As", "8l", 0.2334, 0.0987, 0.7332]], "relaxed_in": "r²SCAN+rVV10", "before_relaxation": {"source": "a calculated one, made by putting other elements into a structure from the Materials Project or the Crystallography Open Database and relaxing it with the learned potential PET-OMat", "space_group": "C222", "cell": {"a": 6.256, "b": 15.294, "c": 6.256}, "sites": [["Cs", "4k", 0.25, 0.25, 0.2517], ["Mg", "2a", 0, 0, 0], ["Mg", "2b", 0, 0.5, 0], ["Mg", "2c", 0.5, 0, 0.5], ["Ge", "2d", 0, 0, 0.5], ["As", "8l", 0.2343, 0.0979, 0.7346]]}}, "notes_on_the_results": {"notes": ["Through their 4 As, Mg1 and Mg3 each share edges with 2 Mg and 2 Ge, and corners with 4 Mg (Mg–As–Mg 111°). Through its 4 As, Mg2 shares edges with 4 Mg, and corners with 4 Ge. Through its 4 As, Ge shares edges with 4 Mg, and corners with 4 Mg. That count leaves out Cs.", "The formation energy is relative to bcc Cs, hcp Mg, diamond Ge and grey As.", "No moments survive from a start with parallel spins.", "The band gap is indirect, from a point near k = (0, 0, 0.4) to Γ. The least direct gap lies at Γ. Here k is in the reciprocal axes of the conventional cell.", "At its size, the gap in r²SCAN+rVV10 is typically 20 to 40% too narrow, by our tests, and can be under half the real one."], "on_the_method": {"known_error": "On compounds with a large volume per atom in our tests, it missed measured formation enthalpies by 0.06 eV per atom and volumes by 1.7% on average. Its competing phases and elements may have used any of our builds. Put on one zero, their energies agreed within 0.13 meV per atom in nine of ten, but about one magnetic run in fifty ended in another state."}}, "run_times": {"relaxation_and_ground_state": ["The learned potential PET-MAD, first guess at the structure, which DFT may not use (10 atoms): 11 s on 4 vCPUs (Intel Xeon).", "r²SCAN+rVV10 single point, 2 runs (10 atoms): 26 s (36 k-points, spin-polarised) and 36 s (144 k-points) on 4 vCPUs (Intel Xeon).", "r²SCAN+rVV10 relaxation (10 atoms, 36 k-points, 5 steps): 33 s on 4 vCPUs (Intel Xeon).", "r²SCAN+rVV10 single point with band energies (10 atoms, 36 k-points, bands at 64 k-points): 15 s on 16 vCPUs (Intel Xeon).", "r²SCAN+rVV10 single point with band energies (10 atoms, 36 k-points, bands at 33 k-points): 24 s on 4 vCPUs (Intel Xeon).", "Together these used 13 vCPU-minutes."]}}